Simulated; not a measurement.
{"material": "NaTl", "space_group": "Fd-3m (227)", "method": "Plane-wave PAW DFT in our DFT code, on a perfect, fully ordered crystal, which may really be disordered, or stable only at another pressure or temperature. The main method, r²SCAN, relaxed it at 0 K within its space group, and searched its primitive cell for a lower electronic or magnetic state. Its Fermi surface is in r²SCAN, PBEsol, LAK (the meta-GGA of Lebeda, Aschebrock and Kümmel), HSE06 and r²SCAN with spin–orbit coupling, all from that structure and any moments, with no further search. Spin–orbit coupling is left out unless it's named. The interpolated bands were cut into sheets at a row of energies, for a thermal mean at 295 K, and Chambers's formula was summed over the electrons' semiclassical orbits on them, without magnetic breakdown. Except in any section on phonons, the scattering isn't calculated. Every state is assumed to have either the same mean free path λ or the same relaxation time, whose size then cancels from the weak-field Hall coefficient.", "definitions": "The Hall tensor R is that of E = (R B) × J, and is negative for electrons. Its mean is a third of its trace. The Hall density is 1/|eR|, from that mean, and counts the carriers only for a single round pocket. ρλ is the resistivity times an equal path, and its mean is that of the mean conductivity. The Hall mobility is the size of the mean R over the mean resistivity, so in an anisotropic metal it mixes directions. It's left out where the anisotropy is extreme, or puts it above the mobility for every choice of axes. The ballistic conductance is per area of the named plane. x lies along a, y in the plane of a and b, and z at right angles to both.", "tests": "Our tests, as shares of a Hall tensor's largest component (or of 0.5e-10 m³/C, if that is more), for assumed scattering: in the main method, finer meshes and sheets moved about 4,000 metals' tensors at 0 K by a median 0.3%, about one in 100 by over 10%, and the worst by 56%. Our own sum over the triangles stands in for the orbits where the usual sheets failed, where ρλ differs over tenfold between directions, or where the tensors at 0 and 295 K lie very far apart. In PBEsol, VASP with BoltzTraP2 repeated 131 cells of up to 8 atoms within a median 2.5% for equal paths and 5% for equal times, though a tenth were over about 20% off, and the worst 73%. The finer settings moved the mean transverse magnetoresistance at 100 T nm by a median 0.3% of itself and up to 20%, where it's over 0.001%. HSE06's k-mesh is twice as coarse as the others', and neither it nor the phonons' meshes were tested.", "lab_check": "Our Hall coefficients missed their lab check, which was fixed beforehand for equal paths. In 15 nonmagnetic compounds at room temperature, two of them silicides and none an aluminide, the main method's differed from the measured ones by a median 59%, with one sign wrong, and 5 of 14 elements' signs were wrong too. For equal times the compounds' differed by 57%, with no sign wrong. With the phonons' own scattering they differed by 39%, with no sign wrong, in the 14 that gave a value. Most of the measurements are of films or were read off figures, and three doubtful ones were left out. Other studies of three of our worst misses, which we looked for only afterwards, differ from those used by up to tenfold and lie nearer to ours, so these figures may overstate our errors up to twofold.", "series": ["The Na–Tl system: Hall coefficients"], "doubts": ["Some of these results are doubtful; see the notes after them."], "with_the_phonons'_scattering": {"method": "The linearised Boltzmann equation was solved at 295 K, at each functional's own 0 K lattice and without spin–orbit coupling, with harmonic phonons and their couplings from density-functional perturbation theory. It leaves out thermal expansion, anharmonicity, defects and all other scattering. The mean free path is ρλ over the resistivity, averaged over three axes.", "no_result": {"r²SCAN": "Its harmonic phonons have imaginary modes, of up to 0.74i meV, beside which the scattering has no converged value.", "PBEsol": "Its harmonic phonons have imaginary modes, of up to 0.63i meV, beside which the scattering has no converged value.", "RPBE": "Its harmonic phonons have imaginary modes, of up to 1.6i meV, beside which the scattering has no converged value."}}, "Hall_coefficient_at_295_K_for_assumed_scattering_1e-10_m3_C": {"r²SCAN": {"equal_mean_free_paths": -8.62, "equal_relaxation_times": -3.21}, "PBEsol": {"equal_mean_free_paths": -6.74, "equal_relaxation_times": -1.74}, "LAK": {"equal_mean_free_paths": -7.81, "equal_relaxation_times": -2.25}, "HSE06": {"equal_mean_free_paths": -7.84, "equal_relaxation_times": -2.77}, "r²SCAN with spin–orbit coupling": {"equal_mean_free_paths": -51.5, "equal_relaxation_times": -13.0}}, "its_mean_for_equal_paths": {"sign": "All 5 methods with a value have it negative, though they share that assumption.", "range_across_methods_1e-10_m3_C": 44.8, "as_percent_of_their_mean_size": 270.0}, "from_that_mean": {"r²SCAN": {"sign": "as of electrons", "Hall_density_1e22_per_cm3": 0.724, "Hall_density_per_atom": 0.19, "Hall_mobility_for_each_nm_of_path_cm2_V_s": 2.97}, "PBEsol": {"sign": "as of electrons", "Hall_density_1e22_per_cm3": 0.926, "Hall_density_per_atom": 0.243, "Hall_mobility_for_each_nm_of_path_cm2_V_s": 2.98}, "LAK": {"sign": "as of electrons", "Hall_density_1e22_per_cm3": 0.799, "Hall_density_per_atom": 0.21, "Hall_mobility_for_each_nm_of_path_cm2_V_s": 3.0}, "HSE06": {"sign": "as of electrons", "Hall_density_1e22_per_cm3": 0.796, "Hall_density_per_atom": 0.209, "Hall_mobility_for_each_nm_of_path_cm2_V_s": 3.08}, "r²SCAN with spin–orbit coupling": {"sign": "as of electrons", "Hall_density_1e22_per_cm3": 0.121, "Hall_density_per_atom": 0.0318, "Hall_mobility_for_each_nm_of_path_cm2_V_s": 6.63}}, "by_band_in_r²SCAN_for_equal_paths": {"about": "The bands near the Fermi level, upwards in energy, but for those with next to no part. Two that a screw axis sticks together on a face of the zone count as one.", "bands": [{"percent_of_the_conductivity": 7.4, "part_of_the_mean_Hall_coefficient_1e-10_m3_C": 1.86}, {"percent_of_the_conductivity": 36.2, "part_of_the_mean_Hall_coefficient_1e-10_m3_C": 6.59}, {"percent_of_the_conductivity": 55.8, "part_of_the_mean_Hall_coefficient_1e-10_m3_C": -16.3}, {"percent_of_the_conductivity": 0.7, "part_of_the_mean_Hall_coefficient_1e-10_m3_C": -0.8}]}, "magnetoresistance": {"about": "The rise of the resistivity in a field, in % and to no finer than 0.001, for equal paths. It depends only on the field times the path. A mean is over fields and currents along x, y and z. These values have no lab check.", "transverse_mean": {"r²SCAN": {"100 T nm": 3.3, "1000 T nm": 91.0}, "PBEsol": {"100 T nm": 3.0, "1000 T nm": 84.0}, "LAK": {"100 T nm": 3.2, "1000 T nm": 89.0}, "HSE06": {"100 T nm": 3.2, "1000 T nm": 90.0}, "r²SCAN with spin–orbit coupling": {"100 T nm": 3.1, "1000 T nm": 120.0}}, "longitudinal_mean": {"r²SCAN": {"100 T nm": 2.3, "1000 T nm": 40.0}, "PBEsol": {"100 T nm": 1.9, "1000 T nm": 38.0}, "LAK": {"100 T nm": 2.2, "1000 T nm": 40.0}, "HSE06": {"100 T nm": 2.2, "1000 T nm": 41.0}, "r²SCAN with spin–orbit coupling": {"100 T nm": 1.0, "1000 T nm": 19.0}}}, "Fermi_surface": {"r²SCAN": {"rho_lambda_1e-16_ohm_m2": 29.0, "mean_speed_1e5_m_s": 7.9, "ballistic_conductance_1e15_S_m2": {"(001)": 0.264, "(110)": 0.253, "(111)": 0.257}}, "PBEsol": {"rho_lambda_1e-16_ohm_m2": 22.6, "mean_speed_1e5_m_s": 7.26, "ballistic_conductance_1e15_S_m2": {"(001)": 0.334, "(110)": 0.329, "(111)": 0.331}}, "LAK": {"rho_lambda_1e-16_ohm_m2": 26.0, "mean_speed_1e5_m_s": 7.75, "ballistic_conductance_1e15_S_m2": {"(001)": 0.292, "(110)": 0.283, "(111)": 0.287}}, "HSE06": {"rho_lambda_1e-16_ohm_m2": 25.4, "mean_speed_1e5_m_s": 8.32, "ballistic_conductance_1e15_S_m2": {"(001)": 0.298, "(110)": 0.29, "(111)": 0.294}}, "r²SCAN with spin–orbit coupling": {"rho_lambda_1e-16_ohm_m2": 77.7, "mean_speed_1e5_m_s": 4.36, "ballistic_conductance_1e15_S_m2": {"(001)": 0.0931, "(110)": 0.096, "(111)": 0.0994}}}, "at_0_K": {"Hall_coefficient_1e-10_m3_C": {"r²SCAN": {"equal_mean_free_paths": -8.6, "equal_relaxation_times": -3.27}, "r²SCAN with spin–orbit coupling": {"equal_mean_free_paths": -51.6, "equal_relaxation_times": -16.7}}, "largest_change_of_a_component_with_finer_meshes_and_sheets_in_r²SCAN": {"equal_mean_free_paths": {"1e-10_m3_C": 0.009, "percent_of_the_largest_component": 0.1}, "equal_relaxation_times": {"1e-10_m3_C": 0.012, "percent_of_the_largest_component": 0.4}}}, "copper_calculated_likewise": {"Hall_coefficient_at_295_K_1e-10_m3_C": {"with_the_phonons'_scattering": {"r²SCAN": -0.399, "PBEsol": -0.389, "RPBE": -0.477}, "equal_mean_free_paths": {"r²SCAN": -0.357, "PBEsol": -0.358, "LAK": -0.35, "HSE06": -0.375}, "equal_relaxation_times": {"r²SCAN": -0.452, "PBEsol": -0.453, "LAK": -0.444, "HSE06": -0.472}}, "transverse_magnetoresistance_at_100_T_nm_percent": {"r²SCAN": 0.027, "PBEsol": 0.027, "LAK": 0.027, "HSE06": 0.028}}, "structure_in_r²SCAN": {"conventional_cell": {"lengths_A": [7.489, 7.489, 7.489], "angles_deg": [90.0, 90.0, 90.0]}, "primitive_vectors_A": [[0.0, 3.7445, 3.7445], [3.7445, 0.0, 3.7445], [3.7445, 3.7445, 0.0]], "fractional_sites": [["Na", 0.75, 0.75, 0.75], ["Na", 0.5, 0.5, 0.5], ["Tl", 0.0, 0.0, 0.0], ["Tl", 0.25, 0.25, 0.25]]}, "notes_on_the_results": {"doubts": ["Its lattice has imaginary harmonic phonons at 295 K in r²SCAN, PBEsol and RPBE, of up to 1.6i meV. Whether the real crystal keeps this structure wasn't calculated."]}, "run_times": ["r²SCAN relaxation of the crystal, with a search for lower electronic states, in our DFT code (4 atoms): 26 s on 32 vCPUs (AMD EPYC 9755).", "r²SCAN Fermi sheets at 295 K, with their orbits in a magnetic field, in our DFT code (4 atoms): 200 s on 16 vCPUs (AMD EPYC).", "r²SCAN Fermi sheets at 0 K, with their orbits in a magnetic field, in our DFT code, 2 runs (4 atoms): 13 to 27 s each on 16 vCPUs (AMD EPYC, Intel Xeon).", "PBEsol Fermi sheets at 295 K, with their orbits in a magnetic field, in our DFT code (4 atoms): 110 s on 16 vCPUs (AMD EPYC).", "LAK Fermi sheets at 295 K, with their orbits in a magnetic field, in our DFT code (4 atoms): 80 s on 16 vCPUs (AMD EPYC).", "HSE06 Fermi sheets at 295 K, with their orbits in a magnetic field, in our DFT code (4 atoms): 171 s on 16 vCPUs (Intel Xeon).", "r²SCAN with spin–orbit coupling Fermi sheets at 295 K, with their orbits in a magnetic field, in our DFT code (4 atoms): 61 s on 16 vCPUs (Intel Xeon).", "r²SCAN with spin–orbit coupling Fermi sheets at 0 K, with their orbits in a magnetic field, in our DFT code (4 atoms): 14 s on 16 vCPUs (AMD EPYC).", "r²SCAN phonons and their Hall coefficient, in our DFT code (4 atoms): 1,052 s on 32 vCPUs (AMD EPYC 9755).", "PBEsol relaxation of the crystal, with a search for lower electronic states, in our DFT code (4 atoms): 11 s on 32 vCPUs (AMD EPYC).", "PBEsol phonons and their Hall coefficient, in our DFT code (4 atoms): 625 s on 32 vCPUs (AMD EPYC).", "RPBE relaxation of the crystal, with a search for lower electronic states, in our DFT code (4 atoms): 23 s on 32 vCPUs (Intel Xeon).", "RPBE phonons and their Hall coefficient, in our DFT code (4 atoms): 329 s on 32 vCPUs (Intel Xeon)."]}